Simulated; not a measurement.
{"formula": "BaPd2S3", "space_group": "P4_12_12", "property": "electric field gradients and quadrupole couplings", "method": {"name": "r²SCAN", "program": "dft", "known_error": "In our tests on 74 crystals, 83 quadrupole couplings of various elements lay typically 10% from the measured ones, and within 25% four times in five, though small ones can be far off."}, "notes": ["The gradients are for atoms at rest. Vzz is the tensor's principal value of largest size. A coupling is the size of eQVzz/h, for the isotope's tabulated quadrupole moment Q (Stone, IAEA, INDC(NDS)-0833, 2021). A site's number counts its element's sites in the structure's order."], "caution": "Some of these results are doubtful; see the notes after them.", "values": {"sites": {"Ba": {"Vzz_1e21_V_per_m2": -3.72, "asymmetry": 0.96, "isotope": "137Ba", "quadrupole_coupling_size_MHz": 21.2, "highest_NQR_line_MHz": 12.1}, "Pd": {"Vzz_1e21_V_per_m2": null}, "S1": {"Vzz_1e21_V_per_m2": 3.71, "asymmetry": 0.11, "Vzz_axis": "along c", "isotope": "33S", "quadrupole_coupling_size_MHz": 6.22, "highest_NQR_line_MHz": 3.12}, "S2": {"Vzz_1e21_V_per_m2": -8.15, "asymmetry": 0.03, "Vzz_axis": "at 87° to its shortest bond (to Pd)", "isotope": "33S", "quadrupole_coupling_size_MHz": 13.7, "highest_NQR_line_MHz": 6.84}}}, "structure": {"cell": {"a": 6.755, "c": 12.56}, "sites": [["Ba", "4a", 0.1928, 0.1928, 0], ["Pd", "8b", 0.0024, 0.2507, 0.3747], ["S", "4a", 0.7485, 0.7485, 0], ["S", "8b", 0.1826, 0.2527, 0.7499]], "relaxed_in": "r²SCAN", "starting_structure": "a guess, made by putting other elements into another crystal's structure, and relaxing or resizing it with learned potentials"}, "ground_state": {"method": "r²SCAN", "program": "dft", "energy_above_hull_meV_per_atom": 18, "magnetic_order": "none"}, "notes_on_the_results": {"notes": ["In 10²¹ V/m², Vzz comes out as −3.34 (asymmetry 0.77) at Pd. That isn't given as a value, since it's what is left of large parts that cancel, on which our codes have disagreed.", "By Löwdin's projections, S1's p orbital along the axis of Vzz holds 1.43 electrons, and the two across it 1.52 each on average; S2's p orbital along the axis of Vzz holds 1.72 electrons, and the two across it 1.50 each on average. These counts move charge from anions to cations, so they compare only between sites with like neighbours, and to about 0.03 electron. In our tests such counts followed large changes of a gradient, but not always those of about 10%.", "Where the asymmetry is near 1, Vzz's sign and axis say little.", "The remaining notes are on the crystal's structure and ground state.", "At its size, the gap in r²SCAN is typically 20 to 40% too narrow, by our tests, and can be under half the real one."]}, "run_times": {"this_property": ["r²SCAN single point with electric field gradients (24 atoms, 64 k-points): 42 s on 4 vCPUs (AMD EPYC).", "r²SCAN single point (24 atoms, 64 k-points): 65 s on 4 vCPUs (AMD EPYC).", "Together these used 7.1 vCPU-minutes."]}}